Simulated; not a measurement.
{"formula": "RhAs3", "space_group": "Im-3", "property": "the elastic constants, and the bulk, shear and Young's moduli", "method": {"name": "small strains, starting from the crystal as relaxed in revPBE+D3", "program": "our DFT code", "run_in": "revPBE+D3", "as_run": ["Our DFT code strained the relaxed crystal, in revPBE+D3."], "in_general": "The cell is strained slightly along each independent direction, its atoms are relaxed, and the elastic constants are read from the stresses, in the ground state's own method and magnetic order. The moduli are Hill's means for a dense polycrystal at 0 K. They say how a perfect crystal gives at first, and nothing of when it yields or breaks. Our DFT code, VASP or ABINIT gives the forces and stresses, and our own scripts fit the constants to them. Outside our DFT code they also relax the atoms, and they correct VASP's stress for its cutoff."}, "notes": ["Our DFT code strained the relaxed crystal, in revPBE+D3."], "values": {"bulk_modulus_in_GPa": 133, "shear_modulus_in_GPa": 79, "Young's_modulus_in_GPa": 197}, "structure": {"cell": {"a": 8.427}, "sites": [["Rh", "8c", 0.25, 0.25, 0.25], ["As", "24g", 0, 0.1462, 0.3486]], "relaxed_in": "revPBE+D3", "starting_structure": "a measured one from the Crystallography Open Database"}, "notes_on_the_results": {"notes": ["Elastic constants in GPa (atoms relaxed under strains of about 2%): C₁₁ = 248, C₁₂ = 74.9, C₄₄ = 74.1.", "A polycrystal, by Hill's mean: bulk modulus 133 GPa, shear modulus 78.9 GPa, Young's modulus 197 GPa, Poisson's ratio 0.25."]}, "run_times": {"this_calculation": ["Our DFT code, revPBE+D3 relaxation in a fixed cell for the elastic constants, 2 runs (16 atoms, 10×10×10 k-mesh): 2.9 min (5 steps) and 4.4 min (4 steps) on 16 vCPUs."]}}